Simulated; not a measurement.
{"formula": "LaAu2Al2", "space_group": "P4/nmm", "property": "relaxed structure and formation energy", "method": {"name": "r²SCAN", "program": "our DFT code", "known_error": "On alloys and other crystals with few anions or none in our tests, it missed measured formation enthalpies by 0.05 eV per atom and volumes by 1.5% on average. Its competing phases and elements may have used one too. Put on one zero, their energies agreed within 0.13 meV per atom in nine of ten, but about one magnetic run in fifty ended in another state."}, "notes": ["A learned potential took the relaxation's first steps, and DFT finished it. No distortion of lower symmetry was looked for, except any that an order of spins or orbitals brings, so the crystal may be unstable against one.", "The values with spin–orbit coupling rest on a further run, with no atom moved. All the others leave it out. In our tests on six compounds, our DFT code and VASP differed by 0.01 eV per atom on average in the coupling's effect on the formation energy.", "The hull is built from a list of measured and predicted phases of these elements, in the same method. Most of those were relaxed by a learned potential and then loosely by DFT, which in a few left the potential's cell as it was.", "In our tests the cohesive energies of 22 transition metals missed by 0.4 eV per atom on average, and a compound carries its elements' errors in proportion.", "The states at the Fermi level are averaged over about 0.1 eV.", "A label such as Au1 counts that element's sites, in the structure's order.", "The formation energy is relative to double hcp La, fcc Au and fcc Al.", "Our list of phases has no other structure of this formula, so none was compared."], "values": {"formation_energy_eV_per_atom": -0.831, "energy_above_hull_meV_per_atom": 0, "cohesive_energy_eV_per_atom": 4.42, "band_gap_eV": 0.0, "states_at_fermi_level_per_eV_per_atom": 0.54, "unenhanced_sommerfeld_coefficient_mJ_per_K2_per_mol_of_atoms": 1.26, "density_g_per_cm3": 9.37, "volume_Å3_per_atom": 20.8, "magnetic_order": "none", "formation_energy_with_spin_orbit_eV_per_atom": -0.865, "band_gap_with_spin_orbit_eV": 0.0, "states_at_fermi_level_with_spin_orbit_per_eV_per_atom": 0.52, "dimensions_of_bonding": 3, "is_polar": false, "nearest_neighbours_Å": {"Au–Al": 2.54, "La–Al": 3.4}, "neighbours": {"La": "8 Al (4 at 3.40 and 4 at 3.44 Å) and 8 Au (4 at 3.40 and 4 at 3.44 Å)", "Au1": "4 Al at 2.60 Å, 4 Au at 3.15 Å and 4 La at 3.44 Å [distorted cuboctahedron]", "Au2": "5 Al (1 at 2.54 and 4 at 2.61 Å) and 4 La at 3.40 Å", "Al1": "4 Au at 2.61 Å, 4 Al at 3.15 Å and 4 La at 3.44 Å", "Al2": "5 Au (1 at 2.54 and 4 at 2.60 Å) and 4 La at 3.40 Å"}, "lowest_mixture_of_other_formulas": [{"formula": "La2Au3Al5", "space_group": "Ibam", "share_of_atoms": 0.615, "formation_energy_eV_per_atom": -0.779, "structure_is_from": "OQMD"}, {"formula": "La2Au6Al3", "space_group": "R-3c", "share_of_atoms": 0.339, "formation_energy_eV_per_atom": -0.79, "structure_is_by_analogy": true}, {"formula": "LaAu2", "space_group": "Imma", "share_of_atoms": 0.046, "formation_energy_eV_per_atom": -0.883, "structure_is_from": "the Materials Project"}], "energy_above_that_mixture_meV_per_atom": -43}, "structure": {"origin_choice": 2, "cell": {"a": 4.457, "c": 10.473}, "sites": [["La", "2c", 0.25, 0.25, 0.2496], ["Au", "2a", 0.75, 0.25, 0], ["Au", "2c", 0.25, 0.25, 0.629], ["Al", "2b", 0.75, 0.25, 0.5], ["Al", "2c", 0.25, 0.25, 0.8714]], "relaxed_in": "r²SCAN", "before_relaxation": {"source": "a calculated one, made by putting other elements into a structure from the Materials Project or the Crystallography Open Database and relaxing it with the learned potential PET-OMat", "space_group": "P4/nmm", "origin_choice": 2, "cell": {"a": 4.502, "c": 10.407}, "sites": [["La", "2c", 0.25, 0.25, 0.2492], ["Au", "2a", 0.75, 0.25, 0], ["Au", "2c", 0.25, 0.25, 0.6273], ["Al", "2b", 0.75, 0.25, 0.5], ["Al", "2c", 0.25, 0.25, 0.8711]]}}, "notes_on_the_results": {"notes": ["The relaxed crystal is itself among the listed phases, one built by analogy with a form of PrAu₂Al₂.", "No lower state came from starting with parallel or opposed spins."]}, "run_times": {"relaxation_and_ground_state": ["The learned potential PET-MAD, first guess at the structure, which DFT may not use (10 atoms): 17 s on 4 vCPUs (Intel Xeon).", "Our DFT code, r²SCAN single point, 8 runs (10 atoms): from 11 s (192 k-points, light settings) to 37 s (192 k-points, spin-polarised, light settings) on 4 vCPUs (AMD EPYC), summing to 2.5 min.", "Our DFT code, r²SCAN single point, 4 runs (20 atoms, spin-polarised, light settings): from 13 s (98 k-points) to 19 s (96 k-points) on 16 vCPUs (AMD EPYC), summing to 64 s.", "Our DFT code, r²SCAN relaxation, 2 runs (10 atoms): 12 s (432 k-points, 4 steps) and 13 s (196 k-points, 5 steps) on 16 vCPUs (AMD EPYC).", "Our DFT code, r²SCAN single point with band energies (10 atoms, 256 k-points, bands at 121 k-points): 10 s on 16 vCPUs (AMD EPYC).", "Our DFT code, r²SCAN single point with density of states (10 atoms, 147 k-points, 1,176-point k-mesh for the density of states): 11 s on 16 vCPUs (AMD EPYC).", "Our DFT code, r²SCAN+SOC single point with density of states (10 atoms, 147 k-points, 1,176-point k-mesh for the density of states): 28 s on 16 vCPUs (AMD EPYC).", "Together these used 48 vCPU-minutes."]}}